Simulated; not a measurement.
{"formula": "CaCu2Si", "space_group": "Cmcm", "property": "relaxed structure and formation energy", "method": {"name": "r²SCAN", "program": "dft", "known_error": "On alloys and other crystals with few anions or none in our tests, it missed measured formation enthalpies by 0.05 eV per atom and volumes by 1.5% on average. Its competing phases and elements may have used any of our builds. Put on one zero, their energies agreed within 0.13 meV per atom in nine of ten, but about one magnetic run in fifty ended in another state."}, "notes": ["A learned potential took the relaxation's first steps, and DFT finished it. No distortion of lower symmetry was looked for, except any that an order of spins or orbitals brings, so the crystal may be unstable against one.", "The hull is built from a list of measured and predicted phases of these elements, in the same method. Most of those were relaxed by a learned potential and then loosely by DFT, which in a few left the potential's cell as it was.", "In our tests the cohesive energies of 22 transition metals missed by 0.4 eV per atom on average, and a compound carries its elements' errors in proportion.", "The states at the Fermi level are averaged over about 0.1 eV.", "The formation energy is relative to fcc Ca, fcc Cu and diamond Si."], "structure": {"cell": {"a": 3.912, "b": 10.499, "c": 6.834}, "sites": [["Ca", "4c", 0, 0.0456, 0.25], ["Cu", "8f", 0, 0.3207, 0.0665], ["Si", "4c", 0, 0.7638, 0.25]], "relaxed_in": "r²SCAN", "before_relaxation": {"source": "a calculated one from the Alexandria database", "space_group": "Cmcm", "cell": {"a": 3.958, "b": 10.494, "c": 6.856}, "sites": [["Ca", "4c", 0, 0.0495, 0.25], ["Cu", "8f", 0, 0.3261, 0.0646], ["Si", "4c", 0, 0.7676, 0.25]]}}, "values": {"formation_energy_eV_per_atom": -0.292, "energy_above_hull_meV_per_atom": 51, "cohesive_energy_eV_per_atom": 3.93, "band_gap_eV": 0.0, "states_at_fermi_level_per_eV_per_atom": 0.41, "unenhanced_sommerfeld_coefficient_mJ_per_K2_per_mol_of_atoms": 0.96, "density_g_per_cm3": 4.62, "volume_Å3_per_atom": 17.54, "magnetic_order": "none", "dimensions_of_bonding": 3, "is_polar": false, "nearest_neighbours_Å": {"Cu–Si": 2.34, "Ca–Si": 2.96}, "neighbours": {"Ca": "3 Si (1 at 2.96 and 2 at 3.01 Å), 10 Cu (2 at 3.15, 4 at 3.24 and 4 at 3.31 Å) and 2 Ca at 3.55 Å", "Cu": "3 Si (1 at 2.34 and 2 at 2.40 Å), 3 Cu (1 at 2.51 and 2 at 2.62 Å) and 5 Ca (1 at 3.15, 2 at 3.24 and 2 at 3.31 Å)", "Si": "6 Cu (2 at 2.34 and 4 at 2.40 Å) and 3 Ca (1 at 2.96 and 2 at 3.01 Å)"}, "shortest_distances_of_other_pairs_Å": {"Si–Si": 3.91}, "lowest_mixture_of_other_formulas": [{"formula": "CaCu5", "space_group": "P6/mmm", "share_of_atoms": 0.5, "formation_energy_eV_per_atom": -0.115, "structure_is_from": "the Materials Project"}, {"formula": "Ca2CuSi3", "space_group": "Fmmm", "share_of_atoms": 0.5, "formation_energy_eV_per_atom": -0.568, "structure_is_by_analogy": true}], "energy_above_that_mixture_meV_per_atom": 49}, "notes_on_the_results": {"notes": ["The crystal lies 51 meV per atom above another structure of this formula, one from Alexandria in space group P6_3/mmc. That structure has a formation energy of −0.344 eV per atom and 17.8 Å³ per atom, and is listed with 8 atoms in its primitive cell. On its own mesh of k-points, that structure's gap is zero in r²SCAN.", "No lower state came from starting with parallel spins."]}, "run_times": {"relaxation_and_ground_state": ["The learned potential PET-MAD, first guess at the structure, which DFT may not use (8 atoms): 11 s on 4 vCPUs (AMD EPYC).", "r²SCAN single point, 5 runs (8 atoms): from 12 s (240 k-points, light settings) to 43 s (750 k-points) on 4 vCPUs (Intel Xeon), summing to 2.1 min.", "r²SCAN relaxation, 2 runs (8 atoms): 14 s (300 k-points, 5 steps) and 16 s (750 k-points, 3 steps) on 16 vCPUs (Intel Xeon).", "r²SCAN single point with band energies (8 atoms, 320 k-points, bands at 286 k-points): 11 s on 16 vCPUs (Intel Xeon).", "Together these used 20 vCPU-minutes."]}}